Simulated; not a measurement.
{"formula": "V2Ru3Zn", "space_group": "P4/mmm", "property": "relaxed structure and formation energy", "method": {"name": "r²SCAN", "program": "dft", "known_error": "On alloys and other crystals with few anions or none in our tests, it missed measured formation enthalpies by 0.05 eV per atom and volumes by 1.5% on average. Its competing phases and elements may have used any of our builds. Put on one zero, their energies agreed within 0.13 meV per atom in nine of ten, but about one magnetic run in fifty ended in another state."}, "notes": ["A learned potential took the relaxation's first steps, and DFT finished it. No distortion of lower symmetry was looked for, except any that an order of spins or orbitals brings, so the crystal may be unstable against one.", "The hull is built from a list of measured and predicted phases of these elements, in the same method. Most of those were relaxed by a learned potential and then loosely by DFT, which in a few left the potential's cell as it was.", "In our tests the cohesive energies of 22 transition metals missed by 0.4 eV per atom on average, and a compound carries its elements' errors in proportion.", "The states at the Fermi level are averaged over about 0.1 eV.", "A label such as Ru1 counts that element's sites, in the structure's order.", "The formation energy is relative to bcc V, hcp Ru and hcp Zn.", "Our list of phases has no other structure of this formula, so none was compared."], "caution": "Some of these results are doubtful; see the notes after them.", "structure": {"cell": {"a": 2.992, "c": 8.955}, "sites": [["V", "2g", 0, 0, 0.1744], ["Ru", "1c", 0.5, 0.5, 0], ["Ru", "2h", 0.5, 0.5, 0.3221], ["Zn", "1b", 0, 0, 0.5]], "relaxed_in": "r²SCAN", "before_relaxation": {"source": "a calculated one from the Open Quantum Materials Database", "space_group": "P4/mmm", "cell": {"a": 3.003, "c": 9.023}, "sites": [["V", "2g", 0, 0, 0.1735], ["Ru", "1c", 0.5, 0.5, 0], ["Ru", "2h", 0.5, 0.5, 0.321], ["Zn", "1b", 0, 0, 0.5]]}}, "values": {"formation_energy_eV_per_atom": -0.37, "energy_above_hull_meV_per_atom": 0, "cohesive_energy_eV_per_atom": 5.32, "band_gap_eV": 0.0, "states_at_fermi_level_per_eV_per_atom": 0.56, "unenhanced_sommerfeld_coefficient_mJ_per_K2_per_mol_of_atoms": 1.33, "density_g_per_cm3": 9.74, "volume_Å3_per_atom": 13.36, "magnetic_order": "ferromagnetic", "kind_of_order_is_decided_in_this_method": false, "dimensions_of_bonding": 3, "is_polar": false, "nearest_neighbours_Å": {"V–Ru": 2.5, "Ru–Zn": 2.65}, "neighbours": {"V": "8 Ru (4 at 2.50 and 4 at 2.63 Å), 1 Zn at 2.92 Å and 5 V (4 at 2.99 and 1 at 3.12 Å)", "Ru1": "8 V at 2.63 Å and 6 Ru (2 at 2.88 and 4 at 2.99 Å)", "Ru2": "4 V at 2.50 Å, 4 Zn at 2.65 Å and 6 Ru (1 at 2.88, 4 at 2.99 and 1 at 3.19 Å)", "Zn": "8 Ru at 2.65 Å, 2 V at 2.92 Å and 4 Zn at 2.99 Å"}, "lowest_mixture_of_other_formulas": [{"formula": "V3Ru4Zn", "space_group": "R-3m", "share_of_atoms": 0.889, "formation_energy_eV_per_atom": -0.376, "structure_is_by_analogy": true}, {"formula": "RuZn3", "space_group": "I4/mmm", "share_of_atoms": 0.074, "formation_energy_eV_per_atom": -0.175, "structure_is_from": "the Materials Project"}, {"formula": "Ru", "share_of_atoms": 0.037}], "energy_above_that_mixture_meV_per_atom": -23}, "notes_on_the_results": {"notes": ["Its moments are too faint for the states to be ranked, so the kind of order isn't decided.", "The relaxed crystal is itself among the listed phases, one from OQMD.", "DFT often gives a metal weak moments that the real one lacks, so this one's may not be real."]}, "run_times": {"relaxation_and_ground_state": ["The learned potential PET-OMat, first guess at the structure, which DFT may not use (6 atoms): 7 s on 4 vCPUs (AMD EPYC).", "r²SCAN single point, 12 runs: from 6 s (6 atoms, 392 k-points, light settings) to 32 s (12 atoms, 196 k-points, spin-polarised, light settings) on 4 vCPUs (AMD EPYC), summing to 3.0 min.", "r²SCAN relaxation (6 atoms, 486 k-points, spin-polarised, 5 steps): 9 s on 16 vCPUs (AMD EPYC).", "r²SCAN single point with band energies (6 atoms, 1,152 k-points, bands at 247 k-points, spin-polarised): 14 s on 16 vCPUs (AMD EPYC).", "Together these used 19 vCPU-minutes."]}}